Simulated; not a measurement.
{"formula": "CsAl3(Se2O5)3(SeO3)2", "space_group": "P-62c", "property": "band gap", "method": {"name": "HSE06, without phonons or spin–orbit coupling, but for the values that name the coupling", "program": "dft", "known_error": "In our tests on crystals other than halides to which it gave 4 to 6 eV, HSE06 missed 14 measured band gaps by 0.4 eV on average, nearly always too narrow, and 28 edges of absorption by as much, either way."}, "structure": {"cell": {"a": 10.485, "c": 10.375}, "sites": [["Cs", "2a", 0, 0, 0], ["Al", "6g", 0.4126, 0, 0], ["Se", "4f", "1/3", "2/3", 0.0269], ["Se", "6h", 0.1394, 0.3727, 0.25], ["Se", "6h", 0.4247, 0.3695, 0.25], ["O", "6h", 0.0314, 0.7738, 0.25], ["O", "12i", 0.0279, 0.2924, 0.1241], ["O", "12i", 0.0431, 0.5627, 0.1269], ["O", "12i", 0.1986, 0.5154, 0.5493]], "relaxed_in": "r²SCAN", "starting_structure": "a measured one from the Crystallography Open Database"}, "values": {"band_gap_eV": 4.98, "gap_type": "direct", "valence_top_at": "Γ", "conduction_bottom_at": "Γ", "least_direct_gap_eV": 4.98, "band_gap_with_spin_orbit_eV": 4.97}, "ground_state": {"method": "r²SCAN", "program": "dft", "energy_above_hull_meV_per_atom": 0, "band_gap_eV": 3.93, "magnetic_order": "none"}, "notes_on_the_results": {"notes": ["The gap with spin–orbit coupling is HSE06's, less the 0.01 eV that the coupling takes from the gap in r²SCAN on this structure."]}, "run_times": {"this_property": ["HSE06 single point with band energies (66 atoms, 2×2×2 k-mesh, bands at 2 k-points): 45 s on 32 vCPUs (AMD EPYC).", "r²SCAN+SOC single point with band energies (66 atoms, 3×3×3 k-mesh, with a search for the band edges over many further k-points): 6.9 min on 16 vCPUs (Intel Xeon).", "Together these used 2.2 vCPU-hours.", "Of these, the runs added for a study of the band edges with spin–orbit coupling (methods run: r²SCAN+SOC) used 1.8 vCPU-hours.", "A calculation may also rest on runs that weren't added for it."]}}